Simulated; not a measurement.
{"property": "core-level binding energies and their shifts (XPS)", "surface": "amorphous SiO₂ with 4.1 OH per nm²", "species": "SiCl2 (silicon dichloride), adsorbed whole. Its Si is bonded to 1 O of the surface. It accepts 3 hydrogen bonds.", "structure_from": "r²SCAN+rVV10 in our DFT code relaxed it, after a search with a learned potential. It's the lowest structure found in which the adsorbate stays whole, but the search also met a lower product of a reaction. In that functional it lies at -1.04 eV from the clean slab and the free adsorbate.", "series": ["Core levels after adsorption of SiCl2 on hydroxylated amorphous oxides, changing the oxide", "Core levels after adsorption of SiCl2 on hydroxylated SiO₂, changing its form and face", "Core levels after adsorption of SiCl2 on the metals, nitrides and oxides that meet in selective deposition, changing the surface"], "slab": "The slab was cut from a glass that the learned potential PET-MAD-S 1.6 quenched from the melt, and that r²SCAN+rVV10 relaxed to zero stress. Its lower part is held, and the cut bonds there are capped with H or OH. That potential chose which silanols to condense, and annealed the top, and r²SCAN+rVV10 then chose among several forms. Here its cell has 60 O, 30 Si, 12 H and 2 Cl in all, on 1.45 nm², which makes 0.69 of the added species per nm². This is one patch of 1.5 nm² of one glass, whose sites differ from each other and from other patches'. It has strained small rings, and hollows about 5 Å deep. The clean face is metastable, as a rearranged form of a slab of 101 atoms lies about 1.6 eV lower in r²SCAN+rVV10.", "definition": "A binding energy is the energy that takes one electron out of that atom's core shell, with the other electrons relaxed and the nuclei held, as in the main line of an X-ray photoelectron spectrum (XPS). It counts from the clean face's vacuum level, with the substrate's own lines held where they are on the clean face, as spectra are aligned in practice. A measured spectrum counts from the sample's Fermi level, and so lies several eV lower, so it's the distances between the lines here, the substrate's included, that compare with one. A shift is this line less the other, so that a positive one is a higher binding energy. Its initial-state part is the change in the depth of the shell's Kohn–Sham level without a hole, and its final-state part is the rest, which is negative where the hole is better screened. Satellites, multiplets and vibrations are left out.", "method": "Plane-wave PAW DFT in VASP 6.6.1, in r²SCAN, HSE06 and PBEsol, all on that one structure, with a cutoff of 450 eV, real-space projectors, Gaussian smearing of 0.05 eV, the Γ point, and the Coulomb kernel cut off across the vacuum. The PAW files are O, Si_GW, H and Cl_GW. Each energy is the difference of two self-consistent total energies, with and without the hole (ΔSCF). The hole is spherical and has no spin, and the rest of the core is frozen. The runs have no spin. The electron leaves the slab. Our own classical correction turns the thin slab, with a hole in every cell, into a thick solid with one hole. It treats the hole as a charge in a layered dielectric (after Komsa and Pasquarello, Phys. Rev. Lett. 110, 095505, 2013), whose permittivity is the slab's own answer to a field in r²SCAN. With a hole the bands' fillings are held, with few or no empty bands, so VASP's warnings of too few bands and of their order are expected. The energy is minimised until a step gains under 3 meV, or for at most 16 steps (twice, if those still gain over 30), in PBEsol from the ground state's orbitals, and then in each other functional from the last one's. That aims at the state which grows out of the ground state, though where the hole pulls an empty level down, electrons can drift into it. Charges are Bader's, from critic2, and count the hole's own. They're only a rough guide to a shift, since a hole makes its atom's basin swell, and the border between two atoms of one element moves easily. So a species' gain of Bader electrons overstates what the hole draws from the slab, most of all where its atom is bonded to the surface. A bond here is a distance within about 0.4 Å of the sum of two covalent radii.", "scale": "The calculation gives only differences, so each functional is made to match one measured line of each element, which no shift depends on: Si 2p3/2 at 107.1 eV in SiH4 gas (our estimate from the 107.3 eV that Ozaki et al., 2016 give for Si 2p, which we take for the doublet's centre); Cl 2p3/2 at 207.39 eV in HCl gas (as given by Beach, 1985); O 1s at 539.9 eV in H2O gas (as given by Ozaki et al., 2016).", "known_errors": "Our lab check was on OH, water and small molecules on oxides, half of them on TiO₂. r²SCAN missed 14 measured shifts between two lines of one element in one sample by 0.30 eV on average, or 11% of their mean size (HSE06 by 0.31 eV and PBEsol by 0.29 eV), and by 1.1 at most, and had the right sign in 14 of the 14 of 0.2 eV or more. It missed 4 distances between lines of unlike elements by 0.34 eV on average, or 0.16% (HSE06 by 0.26 eV and PBEsol by 0.53 eV), and by 0.5 at most. That met our own marks. It had no case like this one, with such a species on this sort of substrate, so these values' errors may be larger. On the molecules by which we chose the PAW files, r²SCAN's shifts differed on average from those of all-electron PySCF, whose whole core relaxes, by 0.18 eV for Si (7%; 6 molecules; 0.11 eV in the final-state part alone), 0.09 eV for Cl (3%; 7 molecules; 0.03 eV in the final-state part alone) and 0.03 eV for O (2%; 8 molecules; 0.05 eV in the final-state part alone). In tests on a few insulators and semiconductors, a line moved by 0.03 eV on average and 0.16 at most with the holes twice as far apart, at the same coverage (21 holes, in PBEsol); by 0.03 eV on average and 0.10 at most with a thicker slab (9 holes, in PBEsol); by 0.01 eV on average and 0.08 at most with a finer k-mesh (15 holes, in PBEsol); by 0.03 eV on average and 0.13 at most with a cutoff of 600 eV and exact projectors (9 holes, in r²SCAN). Between our thin slabs of one compound, the distance of the substrate's own lines from each other varies by up to about 0.4 eV (0.7 in SrTiO₃). No shift of a surface species from a free molecule was checked against measurements, and such a one also has the error of the face's vacuum level. The lines are for this coverage, and include the field of the species in the other cells. In three PBEsol tests outside metals, a quarter of the coverage moved a line by 0.14 to 0.37 eV, or 14 to 27% of the species' change to the vacuum level. A line also depends on its structure: bonds 0.02 Å shorter moved one molecule's Hf 4f by 0.22 eV.", "substrate": {"about": "Its own lines are of a hole on one atom near the clean slab's middle, which is only 5 Å under its outermost atoms, moved by their initial-state shifts to the mean of that element's atoms there.", "binding_energy_eV": {"Si 2p3/2": {"r²SCAN": 108.86, "HSE06": 108.91, "PBEsol": 108.59}, "O 1s": {"r²SCAN": 538.2, "HSE06": 538.17, "PBEsol": 538.16}}, "standard_deviation_of_those_atoms'_levels_in_r²SCAN_eV": {"Si": 0.18, "O": 0.16}, "electronic_permittivity_in_the_slab's_middle_in_r²SCAN": 2.3, "change_of_the_vacuum_level_from_the_clean_face's_in_r²SCAN_eV": 0.49}, "lines": [{"line": "Si 2p3/2", "atom": "Si1", "which_is": "Si in SiCl2, bonded to 2 Cl, and to O of the surface", "atoms_like_it_with_itself": 1, "bond_lengths_ang": {"Cl": [2.16, 2.21], "surface O": [1.91]}, "height_over_the_clean_face's_outermost_heavy_atom_ang": 1.7, "binding_energy_eV": {"r²SCAN": 107.84, "HSE06": 108.0, "PBEsol": 107.83}, "shifts": [{"from": "the substrate's own line", "eV": {"r²SCAN": -1.02, "HSE06": -0.91, "PBEsol": -0.76}, "initial-state_part_in_r²SCAN_eV": -0.89, "final-state_part_in_r²SCAN_eV": -0.13}, {"from": "free SiCl2's Si bonded to 2 Cl", "eV": {"r²SCAN": -1.38, "HSE06": -1.42, "PBEsol": -1.4}, "initial-state_part_in_r²SCAN_eV": -0.55, "final-state_part_in_r²SCAN_eV": -0.83}], "in_r²SCAN": {"bader_charge_without_and_with_the_hole_e": [1.55, 1.53], "species'_gain_of_bader_electrons_with_the_hole": 0.26, "correction_for_the_hole's_images_already_included_eV": 2.52}}, {"line": "Cl 2p3/2", "atom": "Cl2", "which_is": "Cl in SiCl2, bonded to Si", "atoms_like_it_with_itself": 2, "bond_lengths_ang": {"Si": [2.16]}, "hydrogen_bonds": ["accepted from O, 2.29 Å from the H"], "height_over_the_clean_face's_outermost_heavy_atom_ang": 2.4, "binding_energy_eV": {"r²SCAN": 204.82, "HSE06": 204.8, "PBEsol": 204.84}, "shifts": [{"from": "free SiCl2's Cl bonded to Si", "eV": {"r²SCAN": -1.31, "HSE06": -1.3, "PBEsol": -1.31}, "initial-state_part_in_r²SCAN_eV": -0.61, "final-state_part_in_r²SCAN_eV": -0.7}], "in_r²SCAN": {"bader_charge_without_and_with_the_hole_e": [-0.75, 0.01], "species'_gain_of_bader_electrons_with_the_hole": 0.11, "range_of_the_like_atoms'_initial-state_shifts_from_this_one_eV": [0.0, 0.05], "correction_for_the_hole's_images_already_included_eV": 2.56}}, {"line": "O 1s", "atom": "O3", "which_is": "surface O bonded to H and Si, and to Si of the species", "atoms_like_it_with_itself": 1, "bond_lengths_ang": {"H": [1.05], "Si": [1.65], "species Si": [1.91]}, "hydrogen_bonds": ["donated to O, 1.41 Å from the H"], "height_over_the_clean_face's_outermost_heavy_atom_ang": -0.1, "binding_energy_eV": {"r²SCAN": 539.13, "HSE06": 539.11, "PBEsol": 539.08}, "shifts": [{"from": "the substrate's own line", "eV": {"r²SCAN": 0.93, "HSE06": 0.94, "PBEsol": 0.92}, "initial-state_part_in_r²SCAN_eV": 1.09, "final-state_part_in_r²SCAN_eV": -0.16}], "in_r²SCAN": {"bader_charge_without_and_with_the_hole_e": [-1.58, -0.93], "correction_for_the_hole's_images_already_included_eV": 2.39}}], "agreement_of_the_functionals": {"shifts_whose_sign_they_agree_on": 4, "shifts_whose_sign_they_disagree_on": 0, "their_mean_span": "0.08 eV, or 7% of the shifts' mean size"}, "clean_face's_top_atoms'_binding_energies_in_r²SCAN_eV": ["O bonded to H and Si, 0.0 Å deep: 537.80", "O bonded to H and Si, 0.4 Å deep: 538.92", "Si bonded to 4 O, 1.7 Å deep: 108.88", "O bonded to 2 Si, 2.8 Å deep: 538.15"], "structure": {"about": "In Å, with z along the outward normal. The atoms with lines are numbered, and the rest of the species and the slab's nearest atoms follow.", "cell_ang": [[12.048, 0.0, 0.0], [-0.184, 12.041, 0.0], [0.0, 0.0, 23.0]], "atoms": ["Si1 0.00 0.00 0.00", "Cl2 -0.78 1.90 0.67", "O3 -0.39 0.42 -1.82", "Cl 2.11 0.64 -0.21", "H -0.23 1.42 -2.08", "Si -0.43 -0.61 -3.10", "H -0.26 3.04 -1.24", "H 3.20 -1.00 -1.43", "H 3.03 2.42 -1.45", "O 0.00 2.81 -2.15", "O -0.69 0.36 -4.38", "O 0.89 -1.53 -3.06", "O -1.65 -1.65 -2.95", "O 3.58 2.71 -2.19", "O 3.38 -1.69 -2.08"]}, "run_times": ["the ground state of a slab in VASP, in PBEsol and then r²SCAN and then HSE06, with its answer to a field (104 atoms): 967 s on 16 vCPUs (Intel Xeon).", "a core hole of a slab in VASP, in PBEsol and then r²SCAN and then HSE06, 3 runs (104 atoms): 422 to 639 s each on 16 vCPUs (AMD EPYC, Intel Xeon)."]}